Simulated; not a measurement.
{"formula": "Sr4Te3Se", "space_group": "P2/c", "property": "lattice thermal conductivity", "of": {"temperature_K": 600}, "method": {"name": "the phonons' Boltzmann equation with three-phonon, four-phonon and isotope scattering, and wave-like tunnelling between branches, on forces from r²SCAN+rVV10", "program": "The DFT code, phono3py 4.13 and FourPhonon 1.3, with our own scripts for the force constants", "known_error": "In our test of r²SCAN near 300 K on 44 crystals that are bonded in three dimensions, it lay typically 13% above single crystals' measured values and 50% above polycrystals', and one in ten was off by a factor of 2."}, "notes": ["Te and Se are ordered here on sites with like surroundings, over which a real sample may mix them at random. The conductivity is the ordered model's. Scattering by disorder is left out, so the disordered alloy's may be several times lower, above all where it mixes unlike masses.", "The conductivity is a mean over directions, for the perfect lattice as it is at 0 K, whether or not that survives to this temperature.", "The force constants were fitted to the forces in 86 randomly displaced supercells, with Born charges found by perturbation theory with r²SCAN.", "The strongest bonds set the cubic forces' share, which says little of a loosely held atom.", "The carriers' medians are weighted by the heat that each mode carries, and that of the free path needn't be the product of the other two. These medians follow whichever modes still carry the heat, so more scattering can raise them.", "Branches are counted from the lowest at each wavevector.", "The phonons' mesh has 567 wavevectors, and a listed mode's share of the heat is that of all its equivalent wavevectors together. The modes nearest Γ also stand for the longer waves that the mesh misses, so their shares, and those of the lowest frequencies, depend on the mesh. The four-phonon rates are sampled at random, so the lifetime and share of a mode that is scattered mostly that way can be far off.", "Tunnelling between branches is in the conductivity, and is left out of the shares of the heat and of the medians.", "This cell is nearly made up of copies of a smaller one, whose branches it folds together, so tunnelling's share isn't settled. In our test, on structures that a learned potential relaxed and with its forces, practically pure MgO, Si and AlN in cells of 16 to 64 atoms got 11 to 25% less conductivity than in their own cells, and up to 22% of it counted as tunnelling, against under 1%.", "An element's sites are numbered in the order in which the structure lists them.", "Wavevectors q are in the reciprocal axes of the conventional cell.", "The values leave out spin–orbit coupling.", "The remaining notes are on the crystal's structure and ground state.", "The gap in r²SCAN+rVV10 is typically 20 to 30% too narrow, by our tests.", "With spin–orbit coupling a gap in r²SCAN+rVV10 is usually too narrow, so it needn't be nearer the real one than the gap without."], "values": {"conductivity_W_per_m_K": 2.7, "conductivity_by_axis_W_per_m_K": {"a": 2.8, "b": 2.6, "c": 2.7}, "principal_conductivities_W_per_m_K": [2.5, 2.6, 2.9], "isotopically_pure_conductivity_W_per_m_K": 2.7, "conductivity_in_100_nm_grains_W_per_m_K": 2.1, "conductivity_by_axis_within_one_100_nm_grain_W_per_m_K": {"a": 2.1, "b": 2.0, "c": 2.1}, "frequency_below_which_heat_is_carried_in_100_nm_grains_cm-1": {"50%": 53, "90%": 93}, "percent_of_heat_by_the_lowest_three_branches_in_100_nm_grains": 47, "lattice_thermal_diffusivity_mm2_per_s": 2.3, "isochoric_heat_capacity_MJ_per_m3_K": 1.17, "heat_carriers": {"median_free_path_nm": 16, "median_speed_km_per_s": 1.8, "median_lifetime_ps": 8.0, "percent_of_heat_capacity_that_carries_half_the_heat": 3.3}, "frequency_below_which_heat_is_carried_cm-1": {"50%": 46, "90%": 89}, "percent_of_heat_by_frequency_cm-1": {"0 to 10": 3, "10 to 20": 16, "20 to 30": 12, "30 to 40": 11, "40 to 50": 14, "50 to 60": 15, "60 to 70": 9, "70 to 80": 6, "80 to 90": 6, "90 to 100": 5, "over 100": 5}, "percent_of_heat_by_branch": {"1": 28, "2": 15, "3": 14, "4": 6, "5": 4, "6": 4, "7 to 48": 28}, "modes_that_carry_the_most_heat": [{"branch": 1, "at": "q = (0, 1/7, 0)", "equivalent_wavevectors": 2, "frequency_cm-1": 10, "speed_km_per_s": 1.9, "lifetime_ps": 330, "percent_of_heat": 2.6}, {"branch": 2, "at": "q = (1/9, 0, −1/9)", "equivalent_wavevectors": 2, "frequency_cm-1": 11, "speed_km_per_s": 1.9, "lifetime_ps": 320, "percent_of_heat": 2.2}, {"branch": 1, "at": "q = (1/9, 0, −1/9)", "equivalent_wavevectors": 2, "frequency_cm-1": 11, "speed_km_per_s": 1.8, "lifetime_ps": 300, "percent_of_heat": 2.1}, {"branch": 3, "at": "q = (1/9, 0, 0)", "equivalent_wavevectors": 2, "frequency_cm-1": 18, "speed_km_per_s": 3.6, "lifetime_ps": 61, "percent_of_heat": 1.5}, {"branch": 3, "at": "q = (0, 0, 1/9)", "equivalent_wavevectors": 2, "frequency_cm-1": 18, "speed_km_per_s": 3.6, "lifetime_ps": 56, "percent_of_heat": 1.4}, {"branch": 1, "at": "q = (1/9, 1/7, 0)", "equivalent_wavevectors": 4, "frequency_cm-1": 14, "speed_km_per_s": 2.0, "lifetime_ps": 91, "percent_of_heat": 1.4}, {"branch": 1, "at": "q = (0, 1/7, 1/9)", "equivalent_wavevectors": 4, "frequency_cm-1": 14, "speed_km_per_s": 2.0, "lifetime_ps": 91, "percent_of_heat": 1.3}, {"branch": 1, "at": "q = (1/9, 1/7, 1/9)", "equivalent_wavevectors": 4, "frequency_cm-1": 18, "speed_km_per_s": 1.8, "lifetime_ps": 120, "percent_of_heat": 1.1}], "heat_capacity_weighted_anharmonic_linewidth_percent_of_frequency": 2.8, "that_linewidth_without_four_phonon_scattering_percent": 1.3, "cubic_forces_at_classical_thermal_displacements_percent_of_harmonic": 27, "four_phonon_percent_of_heat_carrying_phonons_scattering": 17, "tunnelling_percent_of_conductivity": null}, "structure": {"cell": {"a": 8.043, "b": 9.288, "c": 8.033, "beta": 109.49}, "sites": [["Sr", "4g", 0.2538, 0.132, 0.0073], ["Sr", "4g", 0.2621, 0.3814, 0.4977], ["Te", "2e", 0, 0.1258, 0.25], ["Te", "2e", 0, 0.624, 0.25], ["Te", "2f", 0.5, 0.8739, 0.25], ["Se", "2f", 0.5, 0.3772, 0.25]], "relaxed_in": "r²SCAN+rVV10", "starting_structure": "a calculated one from the Alexandria database"}, "ground_state": {"method": "r²SCAN+rVV10", "program": "dft", "energy_above_hull_meV_per_atom": 16, "magnetic_order": "none"}, "notes_on_the_results": {"notes": ["The direction of the lowest principal value lies 32° from the normal to a and b.", "The conductivity would be 27% higher without four-phonon scattering, and unchanged in the relaxation-time approximation.", "Our own correction for the longest sound waves, which phono3py's mesh samples poorly, gives 7% of the conductivity.", "The grains' walls are taken to scatter every phonon. The conductivity in grains includes 0.36 W/(m K) of tunnelling, which was calculated again with the walls' scattering added to the modes' widths. The values by axis within one grain include tunnelling.", "Tunnelling isn't calculated again for the mean values without four-phonon scattering and with one isotope of each element, but is held at 0.36 W/(m K).", "By the fitted force constants, the lowest optical mode at Γ is 52 cm⁻¹, with 56% of its kinetic energy on Te (22% on Te3 and 19% on Te2) and 40% on Sr (23% on Sr1 and 17% on Sr2); and the lowest mode of the waves that double the cell, at q = (0, 1/2, 0), is 33 cm⁻¹, with 57% of its kinetic energy on Te (27% on Te3 and 26% on Te1) and 40% on Sr (35% on Sr1). Under 40 cm⁻¹ the fit can be off by tens of cm⁻¹, and can hide a weak instability. A mode can be low because its atoms are heavy, so these shares needn't show which atom is held most loosely.", "A separate calculation of its harmonic spectrum, by frozen waves, found no imaginary mode at its own wavevectors."]}, "run_times": {"this_property": ["Drawing of randomly displaced supercells: 1 s on 4 vCPUs (AMD EPYC).", "r²SCAN+rVV10 single point, 90 runs: from 13 s (80 atoms, 2 k-points) to 84 s (80 atoms, 2×2×2 k-mesh) on 16 vCPUs (Intel Xeon), summing to 51 min.", "r²SCAN DFPT permittivity and Born charges with their ground state (16 atoms, 36 k-points, further k-points of its own for the field's response): 75 s on 16 vCPUs (AMD EPYC).", "phono3py and FourPhonon, phonon Boltzmann transport with three-phonon scattering and randomly sampled four-phonon processes, after a fit of force constants to given forces (16 atoms, 567 three-phonon q-points): 6.2 min on 16 vCPUs (Intel Xeon).", "Together these used 15 vCPU-hours."]}}